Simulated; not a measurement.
{"material": "amorphous SiO₂/largely crystalline HfO₂ with an oxide layer of 75% Sr and 25% Mg", "family": "dipole layers between amorphous silica and largely crystalline hafnia", "design": {"dopant": "Mg", "codopant": "Sr", "share": 75}, "added_cations_1e14_per_cm2": {"Mg": 1.81, "Sr": 5.44}, "method": "Learned potentials made this structure. NEP89 quenched the two films, and PET-MAD relaxed them, and then, with every mass set to 25 u, melted the middle of the stack at 5000 K, held it at 3200 K for 4.5 ps, cooled it to 1400 K in 9 ps and then to 100 K, and relaxed it. r²SCAN at 500 eV (PAW, Γ point, dipole correction) then relaxed it for up to 12 steps, towards 0.12 eV/Å. Atoms tagged 0 stayed where the potentials put them, and those tagged 2 moved as one body. The undoped stacks' and crystalline oxides' values were calculated beforehand in the DFT code, with the same PAW files. A threshold shift is the vacuum step of a blank, which is the same stack with a layer of HfO₂, less this stack's.", "check_against_measurements": "This method missed its check: for six elements, differences between mean shifts were 0.32 V off, where 0.25 was allowed and predicting no change gives 0.44. That supports a large change's direction, and not its size. The other quantities are unchecked. Measured with Sr alone, in other stacks: the most negative of five caps of unknown dose (Kirsch et al., Applied Physics Letters, 2008), whose shifts were 0.25 to 0.6 V in size (Sivasubramani et al., VLSI Symposium 2007).", "limits": "There is no silicon channel, gate metal or fixed charge, and the layer was put at the interface by hand. The potentials have no explicit long-range electrostatics. PET-MAD's energies favour large dipoles more than r²SCAN's do, so it probably exaggerates differences between layers. The slab's free faces can set its gap. The melt's height is fixed by an assumed volume for each oxide, which the added thickness mostly repeats.", "note": "This is one small glass. Its step scatters from glass to glass by 0.6 to 1.2 V, depending on the layer, so only the mean of many is a prediction. A state's shares are as the DFT code divides it among the atoms, and another division would give other shares.", "zero_of_the_shifts": "The blank only adds HfO₂ to HfO₂, which should shift nothing, yet its vacuum step lies 0.26 ± 0.05 V from that of the stack with no layer, for an unknown cause. So the zero of these shifts is unsure by about that much, and those from the blank were mostly more negative than the measured ones.", "threshold_shift_of_all_cells_V": {"mean": -1.016, "standard_error": 0.078, "cells": 127, "mean_from_the_stack_with_no_layer": -0.744}, "r2SCAN": {"vacuum_step_hafnia_less_silica_eV": -1.322, "slab_gap_eV": 1.298, "highest_filled_state_shares": {"O": 0.94, "Si": 0.06, "Hf": 0.0, "Sr": 0.0, "Mg": 0.0}, "lowest_empty_state_shares": {"O": 0.52, "Si": 0.01, "Hf": 0.2, "Sr": 0.27, "Mg": 0.01}, "threshold_shift_V": -0.171, "largest_force_left_eV_per_angstrom": 0.095, "dopants": {"Mg": {"effective_coordination_number": 4.45, "oxygen_bond_angstrom": 2.027, "share_of_its_oxygens_on_Si": 0.0, "share_of_its_oxygens_on_Hf": 1.0}, "Sr": {"effective_coordination_number": 4.69, "oxygen_bond_angstrom": 2.485, "share_of_its_oxygens_on_Si": 0.52, "share_of_its_oxygens_on_Hf": 0.61}}, "Si_O_Si_bridges": 44, "oxygens_on_one_Si": 8, "O_O_bonds": 0}, "HSE06_on_that_structure": {"vacuum_step_hafnia_less_silica_eV": -1.393, "slab_gap_eV": 2.35}, "structure_from_the_learned_potentials": {"cell_angstrom": [10.5, 10.5, 29.0], "elements": "O Si Si O O Si Si O O Si O O Si O O O O O Si O O O O O O O O O Si O O Si O O O Si Si O O O Si O O O Si O O Si O O Si Si Si O Si O O O O Si O O Si Si Si O Si Si O O O O Hf Hf O Hf Hf O O O Hf Hf O O O O O O O O O O Hf O O O Hf Hf Hf O O O O O O Hf O Hf O O O O O O O O O Hf Hf Hf O O O Hf O O O Hf O O Hf Hf Hf O O Hf O O Hf O O Hf O Hf O O O O Sr Sr Sr Sr O O O Mg Sr O Mg Sr", "tags": "1000101111101001001100001010101011101111000010000101110001101010001001101211121122121222121222211212211122211212112222212111111212112122221111221111111111111111", "positions_angstrom": [[10.34, 0.028, 10.038], [2.773, 7.508, 6.165], [5.548, 6.995, 6.969], [3.584, 1.217, 7.91], [2.696, 2.009, 10.275], [3.217, 6.475, 8.676], [10.469, 4.921, 10.641], [2.554, 2.869, 12.799], [4.248, 10.426, 10.452], [4.714, 10.167, 12.029], [7.756, 2.671, 9.147], [2.497, 7.604, 7.765], [2.491, 3.327, 11.212], [8.548, 8.969, 6.007], [0.393, 4.509, 6.744], [7.103, 7.686, 15.07], [6.854, 7.806, 7.481], [10.115, 5.268, 9.107], [3.914, 1.284, 9.54], [7.654, 2.483, 11.783], [9.142, 8.653, 8.578], [6.147, 5.694, 6.208], [2.276, 0.732, 5.778], [8.913, 0.657, 7.544], [0.922, 3.668, 10.862], [10.33, 0.14, 5.4], [2.226, 8.189, 14.928], [8.212, 4.478, 7.451], [7.679, 0.831, 11.59], [4.796, 1.503, 5.628], [9.081, 4.742, 11.484], [2.027, 4.667, 6.698], [3.021, 6.944, 10.238], [8.883, 0.455, 12.646], [5.247, 2.172, 9.907], [0.05, 9.358, 8.998], [6.248, 3.284, 9.366], [4.833, 8.651, 12.522], [6.236, 0.406, 12.294], [1.776, 8.288, 12.258], [6.69, 4.342, 6.908], [7.545, 0.778, 5.284], [4.416, 7.71, 6.013], [2.776, 3.269, 6.288], [10.02, 0.344, 13.842], [5.593, 3.934, 8.051], [2.401, 5.958, 5.73], [9.656, 5.201, 7.559], [9.346, 6.672, 6.948], [7.997, 1.676, 17.738], [8.824, 0.057, 6.012], [2.562, 1.542, 13.691], [1.573, 7.436, 10.886], [0.863, 8.142, 9.691], [1.202, 10.078, 6.105], [2.55, 5.073, 8.186], [4.798, 6.534, 8.33], [0.697, 6.173, 11.341], [6.608, 4.512, 10.38], [6.364, 1.635, 6.041], [6.863, 4.758, 12.871], [6.475, 1.238, 7.623], [7.61, 4.115, 11.624], [3.366, 1.736, 6.395], [7.773, 1.135, 8.607], [0.888, 9.844, 7.696], [1.1, 8.153, 13.725], [8.456, 7.984, 7.273], [6.737, 3.186, 5.796], [3.569, 4.464, 11.048], [7.624, 0.337, 10.045], [1.851, 8.677, 5.512], [4.531, 3.084, 19.563], [4.565, 2.152, 23.29], [4.802, 9.734, 17.753], [8.008, 3.162, 19.628], [9.693, 0.479, 18.563], [2.814, 1.004, 23.714], [1.048, 4.887, 18.279], [9.914, 9.82, 20.135], [2.812, 10.07, 22.187], [6.317, 10.068, 22.185], [3.014, 1.927, 15.231], [4.564, 3.405, 21.708], [2.812, 9.871, 19.888], [6.317, 8.696, 23.655], [9.815, 8.695, 23.666], [8.075, 8.657, 21.704], [6.159, 9.687, 20.011], [2.812, 6.257, 23.716], [4.733, 7.034, 18.386], [4.565, 0.681, 21.899], [9.812, 4.815, 22.191], [8.064, 5.933, 21.896], [6.315, 1.004, 23.713], [2.701, 2.216, 19.244], [9.526, 5.845, 18.429], [4.564, 7.403, 23.287], [1.137, 8.552, 19.516], [1.056, 8.657, 21.704], [8.067, 3.407, 21.707], [0.371, 2.142, 17.582], [5.413, 3.962, 15.271], [6.293, 1.915, 19.794], [1.063, 0.684, 21.898], [2.811, 4.816, 22.194], [4.563, 5.93, 21.901], [1.0, 3.283, 19.519], [0.604, 9.779, 17.867], [6.316, 3.445, 23.661], [3.695, 0.485, 13.096], [8.066, 0.684, 21.895], [1.012, 0.981, 13.68], [9.946, 6.431, 16.517], [1.063, 3.406, 21.711], [2.81, 8.696, 23.655], [6.314, 6.255, 23.714], [8.066, 2.151, 23.289], [6.314, 4.817, 22.19], [2.967, 5.909, 18.576], [4.565, 8.656, 21.704], [7.78, 6.824, 18.54], [10.1, 7.322, 19.599], [6.3, 0.447, 18.381], [8.752, 3.603, 14.902], [9.759, 2.042, 19.861], [2.875, 4.543, 20.105], [8.066, 7.403, 23.286], [1.862, 7.46, 17.672], [9.81, 3.443, 23.665], [9.242, 2.675, 16.481], [3.997, 3.473, 16.31], [1.061, 7.404, 23.288], [4.862, 1.989, 17.606], [9.811, 6.251, 23.716], [9.814, 10.065, 22.189], [9.814, 1.0, 23.716], [1.062, 5.932, 21.9], [4.402, 8.644, 19.553], [9.669, 4.548, 20.076], [6.373, 4.493, 19.984], [1.376, 6.552, 15.972], [2.814, 3.446, 23.666], [1.063, 2.15, 23.293], [0.426, 6.722, 14.089], [8.043, 9.777, 18.186], [2.804, 5.204, 16.225], [8.465, 4.123, 17.818], [8.821, 8.672, 16.172], [5.003, 6.156, 11.612], [2.648, 0.553, 17.467], [6.737, 2.517, 14.115], [2.765, 7.312, 20.004], [4.513, 4.49, 18.089], [9.311, 0.839, 15.243], [6.186, 5.756, 18.459], [4.928, 8.317, 15.088], [10.368, 9.231, 13.999], [8.27, 8.378, 19.722], [8.521, 5.898, 14.287]]}, "structure_after_r2SCAN": {"cell_angstrom": [10.5, 10.5, 29.0], "elements": "O Si Si O O Si Si O O Si O O Si O O O O O Si O O O O O O O O O Si O O Si O O O Si Si O O O Si O O O Si O O Si O O Si Si Si O Si O O O O Si O O Si Si Si O Si Si O O O O Hf Hf O Hf Hf O O O Hf Hf O O O O O O O O O O Hf O O O Hf Hf Hf O O O O O O Hf O Hf O O O O O O O O O Hf Hf Hf O O O Hf O O O Hf O O Hf Hf Hf O O Hf O O Hf O O Hf O Hf O O O O Sr Sr Sr Sr O O O Mg Sr O Mg Sr", "tags": "1000101111101001001100001010101011101111000010000101110001101010001001101211121122121222121222211212211122211212112222212111111212112122221111221111111111111111", "positions_angstrom": [[10.311, -0.01, 10.042], [2.773, 7.508, 6.165], [5.548, 6.995, 6.969], [3.584, 1.217, 7.91], [2.672, 1.988, 10.266], [3.217, 6.475, 8.676], [10.412, 4.858, 10.632], [2.37, 2.693, 12.805], [4.178, 10.357, 10.368], [4.614, 10.047, 11.934], [7.751, 2.658, 9.153], [2.497, 7.604, 7.765], [2.411, 3.253, 11.251], [8.548, 8.969, 6.007], [0.393, 4.509, 6.744], [6.874, 7.406, 14.874], [6.854, 7.806, 7.481], [10.115, 5.268, 9.107], [3.877, 1.255, 9.529], [7.603, 2.346, 11.74], [9.142, 8.653, 8.578], [6.147, 5.694, 6.208], [2.276, 0.732, 5.778], [8.913, 0.657, 7.544], [0.863, 3.61, 10.852], [10.33, 0.14, 5.4], [2.021, 7.927, 14.931], [8.212, 4.478, 7.451], [7.587, 0.701, 11.521], [4.796, 1.503, 5.628], [9.017, 4.634, 11.471], [2.027, 4.667, 6.698], [2.995, 6.867, 10.245], [8.733, 0.216, 12.561], [5.214, 2.138, 9.904], [0.05, 9.358, 8.998], [6.22, 3.234, 9.345], [4.738, 8.53, 12.409], [6.12, 0.299, 12.202], [1.737, 8.147, 12.273], [6.69, 4.342, 6.908], [7.545, 0.778, 5.284], [4.416, 7.71, 6.013], [2.776, 3.269, 6.288], [9.865, 0.06, 13.727], [5.593, 3.934, 8.051], [2.401, 5.958, 5.73], [9.656, 5.201, 7.559], [9.346, 6.672, 6.948], [7.621, 1.221, 17.548], [8.824, 0.057, 6.012], [2.366, 1.295, 13.578], [1.529, 7.367, 10.856], [0.873, 8.11, 9.659], [1.202, 10.078, 6.105], [2.55, 5.073, 8.186], [4.798, 6.534, 8.33], [0.623, 6.123, 11.309], [6.569, 4.451, 10.364], [6.364, 1.635, 6.041], [6.743, 4.565, 12.824], [6.475, 1.238, 7.623], [7.557, 3.976, 11.588], [3.366, 1.736, 6.395], [7.773, 1.135, 8.607], [0.888, 9.844, 7.696], [0.961, 7.906, 13.672], [8.456, 7.984, 7.273], [6.737, 3.186, 5.796], [3.497, 4.395, 11.213], [7.519, 0.264, 9.969], [1.851, 8.677, 5.512], [4.155, 2.574, 19.423], [4.18, 1.639, 23.129], [4.455, 9.274, 17.574], [7.632, 2.695, 19.473], [9.327, 0.029, 18.417], [2.429, 0.491, 23.553], [0.687, 4.447, 18.135], [9.538, 9.348, 19.968], [2.427, 9.556, 22.026], [5.933, 9.555, 22.024], [2.741, 1.567, 15.152], [4.18, 2.892, 21.548], [2.439, 9.401, 19.722], [5.932, 8.182, 23.494], [9.43, 8.181, 23.506], [7.691, 8.144, 21.543], [5.788, 9.201, 19.846], [2.428, 5.743, 23.555], [4.378, 6.557, 18.284], [4.18, 0.167, 21.738], [9.428, 4.301, 22.03], [7.68, 5.42, 21.735], [5.931, 0.49, 23.552], [2.325, 1.722, 19.09], [9.168, 5.392, 18.262], [4.18, 6.89, 23.126], [0.771, 8.096, 19.362], [0.672, 8.143, 21.543], [7.682, 2.894, 21.546], [0.02, 1.737, 17.473], [5.114, 3.688, 15.246], [5.938, 1.418, 19.657], [0.679, 0.171, 21.737], [2.427, 4.303, 22.033], [4.179, 5.417, 21.74], [0.627, 2.814, 19.351], [0.236, 9.352, 17.702], [5.932, 2.932, 23.5], [3.576, 0.335, 12.988], [7.682, 0.17, 21.734], [0.839, 0.703, 13.525], [9.677, 6.062, 16.378], [0.679, 2.892, 21.55], [2.426, 8.183, 23.494], [5.93, 5.742, 23.553], [7.682, 1.637, 23.128], [5.93, 4.304, 22.03], [2.601, 5.446, 18.479], [4.181, 8.142, 21.543], [7.412, 6.342, 18.392], [9.738, 6.866, 19.42], [5.947, -0.018, 18.231], [8.459, 3.241, 14.786], [9.369, 1.57, 19.728], [2.481, 4.039, 19.958], [7.682, 6.89, 23.126], [1.547, 7.072, 17.583], [9.426, 2.929, 23.504], [8.904, 2.265, 16.344], [3.687, 3.1, 16.218], [0.676, 6.89, 23.127], [4.517, 1.544, 17.48], [9.427, 5.738, 23.555], [9.43, 9.552, 22.028], [9.43, 0.486, 23.555], [0.678, 5.418, 21.739], [4.03, 8.177, 19.394], [9.293, 4.086, 19.911], [6.003, 4.003, 19.838], [1.119, 6.21, 15.868], [2.43, 2.932, 23.505], [0.679, 1.637, 23.132], [0.274, 6.465, 13.972], [7.692, 9.316, 18.015], [2.476, 4.81, 16.14], [8.098, 3.676, 17.672], [8.608, 8.37, 15.973], [5.002, 6.099, 11.602], [2.296, 0.095, 17.276], [6.356, 2.372, 13.898], [2.388, 6.838, 19.895], [4.14, 4.032, 18.009], [9.155, 0.474, 15.15], [5.827, 5.276, 18.326], [4.72, 8.081, 15.001], [10.198, 8.949, 13.88], [7.903, 7.905, 19.546], [8.366, 5.602, 14.23]]}, "run_times": ["melt and quench of 2 cells with the learned potential PET-MAD, 64 runs (160 atoms): 2,063 to 6,401 s each on 4 vCPUs (AMD EPYC, Intel Xeon).", "r²SCAN relaxation, 127 runs (160 atoms): 87 to 799 s each on 16 vCPUs (AMD EPYC, Intel Xeon).", "HSE06 single point, 4 runs (160 atoms): 402 to 529 s each on 16 vCPUs (AMD EPYC)."]}